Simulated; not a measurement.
{"formula": "Li2NiO2", "space_group": "P-3m1", "property": "Bader charges", "method": {"name": "r²SCAN+U (U = 2.4 eV on Ni), with Bader's analysis of the density", "program": "our DFT code", "known_error": "In our tests on over 100 crystals, our DFT code's and VASP's mean charges of an element differed by 0.01 e in the median, and by about 0.3 e at most, in perchlorates, where our DFT code's match a calculation with all the electrons."}, "notes": ["A Bader charge is not an oxidation state: in a salt it's usually smaller, and in an alloy it also counts how the atoms share the space.", "Our own script averages the atoms' charges, and gives any maximum of the density on a bond between two like atoms of a non-metal or metalloid to those atoms.", "The remaining notes are on the crystal's structure and ground state.", "In our tests on oxides of divalent Mn or Ni, the gap in r²SCAN with a U was mostly too narrow, by up to 1.8 eV.", "r²SCAN+U can choose the wrong magnetic order, or give one to a crystal that really has none."], "structure": {"cell": {"a": 3.089, "c": 5.026}, "sites": [["Li", "2d", "1/3", "2/3", 0.3582], ["Ni", "1a", 0, 0, 0], ["O", "2d", "1/3", "2/3", 0.7652]], "relaxed_in": "r²SCAN+U (U = 2.4 eV on Ni)", "starting_structure": "a calculated one from the Materials Project"}, "values": {"mean_charges_e": {"Li": 0.87, "Ni": 1.23, "O": -1.48}, "mean_basin_volumes_Å3": {"Li": 2.7, "Ni": 9.1, "O": 13.6}}, "ground_state": {"method": "r²SCAN+U", "program": "our DFT code", "energy_above_hull_meV_per_atom": 0, "magnetic_order": "antiferromagnetic"}, "run_times": {"this_property": ["Our DFT code, r²SCAN+U single point with Bader charges (10 atoms, 588 k-points, spin-polarised): 27 s on 4 vCPUs (AMD EPYC)."]}}